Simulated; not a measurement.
{"material": "amorphous HfO₂", "defect": "interstitial Cu", "method": "These results are calculated by density functional theory, in the hybrid HSE06 unless a key names another functional. The film is modelled by 6 periodic cells, with no surface, which were chosen from 12 for a low energy and a wide gap. First the learned potential PET-MAD-S 1.6 quenched them from the melt at about 70 K/ps, with springs to keep hot anions from pairing. r²SCAN then aged each by keeping whichever of over 100 local disturbances lowered it, and r²SCAN+rVV10 relaxed it to zero stress. Plain r²SCAN then relaxed its atoms once more. Each site is a random hollow of a cell. The film only relaxes about the defect, and isn't melted or annealed with it, so an impurity that was there during growth may be bonded otherwise. The search can move the defect by a bond or more, and to another place at each charge. Our plane-wave PAW DFT code relaxed each charge at fixed volume and spin, first in r²SCAN (500 eV) from distorted starts and from the neighbouring charges' structures, and then in HSE06 (450 eV) from the best of those, at Γ. Spin–orbit coupling and zero-point motion are left out. Charged cells have Kumagai and Oba's correction, and vertical levels that of Gake et al., both in our own code, with the film's dielectric constants from perturbation theory in r²SCAN, at Γ in one to three of its cells.", "known_error": "In our tests, mostly on vacancies, H and main-group guests in oxides and nitrides, a site's thermodynamic level in HSE06 moved by 0.05 eV in VASP at the same structures (root mean square), by 0.2 in a cell four times as large, and by 0.2 with 60% more starts, which moved a mean of six sites by 0.1. Most hardly moved, and a few by 1 eV or more. Those starts moved HSE06's vertical levels by 0.4 eV, and formation energies in both HSE06 and r²SCAN by 0.2, apart from two sites in Si₃N₄. Where we compared them, HSE06's gaps of such cells lay from about 1.5 eV under measured ones (SiO₂ and AlN) to about 1 over (Nb₂O₅), so whether a level near an edge is in a real film's gap isn't settled.", "check_against_measurements": "In HSE06, eleven vertical levels in amorphous oxides were 0.9 eV from measured absorption, photoemission and detrapping energies (root mean square), which misses our bar of 0.6, though an absorption also has the attraction that these leave out. The error in a change was 1.2 eV, against 2.1 for predicting none. HSE06's thermodynamic levels in two silicate glasses failed against redox potentials in melts: under 80% of pairs were in order, and changes were worse than predicting none. A melt compensates each charge and these cells don't, and the errors follow the defect's charge, by about 1 eV for each unit.", "definitions": "A level is the Fermi level at which two relaxed charges are equal in energy, whatever barrier lies between them. A vertical level keeps the atoms of its first charge, and has no attraction between electron and hole. Each method's edges are its own highest filled and lowest empty levels of the same cell with nothing added. They can be tail states, and they and the film's own traps can lie on the miscoordinated atoms that a fast quench leaves. U is the level at which a charge gains an electron less that at which it loses one. It is given only at sites where every carrier is on or beside the defect, and the spin on the Cu changes in both steps with no bond between anions made or broken, so its mean needn't be the difference of the mean levels. A carrier counts as spread if under about half of it lies in a sphere of 15 atoms' volume. So small a cell can't hold a shallow, hydrogen-like state. A state with no unpaired electron is spin-restricted. Each method has its own state of each charge, which is the lowest that it found, except that one with a spread carrier has to be 0.7 eV lower to count, and one with a carrier trapped elsewhere 0.5 eV. Charges that weren't tried can be lower, as the film itself can trap further carriers. A bond is any contact within 0.45 Å of the covalent radii's sum that no third atom bridges at over 80°. Formation energies have the Fermi level at the method's own valence edge, and exchange atoms with fcc Cu. They leave out what the glass itself gained, where undoing the defect shows a gain. If the Cu held all the change, its formal valence would be the charge. An atom's spin or share is that in its Voronoi cell.", "charges_tried": ["+3", "+2", "+1", "0", "−1"], "site": "3 of 6", "place_angstrom": [3.89, 7.23, 7.98], "the_host_cells_atoms_by_number_of_bonds_in_r2scan": {"Hf": {"5": 1, "6": 13, "7": 21, "8": 1}, "O": {"2": 1, "3": 49, "4": 21, "5": 1}}, "structure_before_relaxing_made_from_the_r2scan_host": {"lattice_angstrom": [[10.938, -0.028, -0.03], [-0.025, 11.198, -0.152], [-0.032, -0.155, 10.97]], "positions_angstrom": {"Hf1": [6.68, 6.66, 3.52], "Hf2": [5.98, 1.16, 1.39], "Hf3": [10.53, 9.28, 6.73], "Hf4": [8.79, 0.35, 9.76], "Hf5": [5.12, 8.15, 1.07], "Hf6": [5.06, 5.29, 9.14], "Hf7": [2.03, 9.23, 1.51], "Hf8": [10.78, 1.2, 7.3], "Hf9": [0.88, 11.02, 4.26], "Hf10": [2.1, 4.07, 8.31], "Hf11": [7.64, 8.37, 9.2], "Hf12": [6.44, 10.15, 6.79], "Hf13": [2.28, 2.23, 1.56], "Hf14": [10.41, 8.07, 0.11], "Hf15": [1.04, 5.84, 5.53], "Hf16": [5.57, 2.1, 8.78], "Hf17": [10.15, 6.3, 8.27], "Hf18": [4.31, 5.18, 5.21], "Hf19": [4.87, 4.41, 1.29], "Hf20": [6.79, 6.37, 6.71], "Hf21": [10.22, 4.42, 2.96], "Hf22": [9.7, 7.99, 3.35], "Hf23": [2.2, 5.89, 10.92], "Hf24": [1.15, -0.02, 10.28], "Hf25": [4.48, 10.11, 9.85], "Hf26": [7.17, 3.62, 3.73], "Hf27": [3.73, 8.35, 4.34], "Hf28": [1.99, 2.65, 5.27], "Hf29": [8.8, 1.16, 4.87], "Hf30": [8.14, 5.59, 0.51], "Hf31": [3.17, 10.43, 6.83], "Hf32": [6.45, 10.24, 3.34], "Hf33": [9.12, 10.87, 1.59], "Hf34": [5.0, 1.33, 5.14], "Hf35": [8.44, 3.49, 8.12], "Hf36": [10.64, 3.07, 10.77], "O37": [4.13, 3.11, 4.81], "O38": [10.12, 0.3, 3.44], "O39": [2.72, 10.81, 8.86], "O40": [5.93, 8.7, 10.24], "O41": [3.45, 8.84, 10.97], "O42": [2.77, 8.72, 6.07], "O43": [6.44, 3.84, 8.11], "O44": [6.55, 6.6, 8.76], "O45": [6.88, 2.2, 5.1], "O46": [9.47, 10.98, 6.2], "O47": [2.85, 4.48, 1.15], "O48": [9.28, 4.02, 1.08], "O49": [10.67, 6.25, 3.95], "O50": [9.57, 6.83, 1.56], "O51": [7.49, 10.39, 8.51], "O52": [5.23, 0.78, 10.31], "O53": [7.72, 0.53, 11.42], "O54": [2.3, 9.81, 3.5], "O55": [0.19, 7.32, 6.65], "O56": [2.79, 6.46, 4.64], "O57": [10.61, 10.83, 8.56], "O58": [3.47, 7.97, 2.3], "O59": [5.57, 10.28, 1.34], "O60": [8.95, 9.64, -0.3], "O61": [5.37, 0.91, 7.2], "O62": [8.14, 7.46, 4.57], "O63": [7.1, 8.33, 7.02], "O64": [10.7, 9.17, 4.68], "O65": [1.09, 4.36, 10.06], "O66": [9.1, 3.02, 3.86], "O67": [0.47, 6.8, 9.77], "O68": [8.19, 9.33, 2.62], "O69": [4.89, 10.07, 5.2], "O70": [5.29, 7.09, 5.11], "O71": [1.27, 7.32, 1.15], "O72": [0.41, 4.92, 7.39], "O73": [1.51, 1.97, 10.61], "O74": [8.54, 5.43, 7.22], "O75": [4.37, 6.29, 0.14], "O76": [7.69, 0.67, 2.88], "O77": [10.01, 2.09, 9.04], "O78": [4.01, 3.38, 8.98], "O79": [9.32, 4.5, 9.63], "O80": [0.77, 4.07, 4.46], "O81": [5.13, 5.16, 3.13], "O82": [9.46, 8.28, 8.15], "O83": [4.26, 2.41, 1.27], "O84": [7.54, 1.86, 9.11], "O85": [6.68, 6.8, 1.4], "O86": [0.9, 9.48, -0.3], "O87": [7.26, 10.9, 5.1], "O88": [6.61, 5.03, 5.09], "O89": [9.15, 2.34, 6.62], "O90": [2.61, 4.49, 6.27], "O91": [5.66, 8.41, 3.12], "O92": [1.95, 1.58, 3.46], "O93": [3.05, 0.81, 5.67], "O94": [2.23, 11.33, 0.97], "O95": [5.2, 0.71, 3.31], "O96": [0.23, 1.56, 5.35], "O97": [3.02, 5.78, 8.99], "O98": [1.09, 10.68, 6.47], "O99": [4.92, 5.58, 7.08], "O100": [10.31, 0.84, 0.31], "O101": [0.56, 3.38, 1.78], "O102": [10.72, 9.29, 1.93], "O103": [6.3, 4.62, -0.23], "O104": [8.11, 5.24, 2.87], "O105": [4.79, 9.66, 7.92], "O106": [6.48, 3.09, 1.97], "O107": [8.74, 6.89, 10.13], "O108": [1.59, 2.31, 7.4], "Cu109": [3.89, 7.23, 7.98]}}, "gap_in_hse06_ev": 5.76, "gap_in_r2scan_ev": 4.62, "levels": [{"charges": "+3/+2", "above_valence_edge_in_hse06_ev": 0.64, "below_conduction_edge_in_hse06_ev": 5.12, "above_valence_edge_in_r2scan_ev": -0.37, "notes_on_hse06": ["Here a carrier lies mainly on the film's atoms beyond the defect's first neighbours at charge +3, in a trap that the film has anyway or that the defect made."]}, {"charges": "+2/+1", "above_valence_edge_in_hse06_ev": 1.77, "below_conduction_edge_in_hse06_ev": 3.98, "above_valence_edge_in_r2scan_ev": 1.0}, {"charges": "+1/0", "above_valence_edge_in_hse06_ev": 5.02, "below_conduction_edge_in_hse06_ev": 0.73, "above_valence_edge_in_r2scan_ev": 4.22}, {"charges": "0/−1", "above_valence_edge_in_hse06_ev": 3.94, "below_conduction_edge_in_hse06_ev": 1.82, "above_valence_edge_in_r2scan_ev": 3.06}, {"charges": "+1/−1", "above_valence_edge_in_hse06_ev": 4.48, "below_conduction_edge_in_hse06_ev": 1.28, "above_valence_edge_in_r2scan_ev": 3.64}], "vertical_levels": [{"from_charge": "+2", "to_charge": "+1", "above_valence_edge_in_hse06_ev": 3.09, "below_conduction_edge_in_hse06_ev": 2.66}, {"from_charge": "+1", "to_charge": "+2", "above_valence_edge_in_hse06_ev": 0.52, "below_conduction_edge_in_hse06_ev": 5.24}, {"from_charge": "0", "to_charge": "+1", "above_valence_edge_in_hse06_ev": 2.74, "below_conduction_edge_in_hse06_ev": 3.02}, {"from_charge": "0", "to_charge": "−1", "above_valence_edge_in_hse06_ev": 5.12, "below_conduction_edge_in_hse06_ev": 0.63}, {"from_charge": "−1", "to_charge": "0", "above_valence_edge_in_hse06_ev": 2.79, "below_conduction_edge_in_hse06_ev": 2.96}], "u_by_charge_in_hse06_ev": {"+1": 3.25, "0": -1.08}, "states_in_hse06": [{"charge": "+3", "unpaired_electrons": 2, "carriers": "some trapped elsewhere in the film", "lowest_of_the_charges_tried_at_fermi_levels": "below 0.64 eV", "formation_energy_in_r2scan_ev": -2.42, "correction_included_in_hse06_ev": 1.31, "bonds_of_the_added_Cu": "O at 1.85, O at 1.92, O at 1.97 Å", "atoms_with_most_spin": [{"atom": "Cu109", "spin": 0.74}, {"atom": "O59", "spin": 0.63, "from_the_added_atom_angstrom": 6.0, "bonds": "Hf at 2.23, Hf at 2.25, Hf at 2.33, Hf at 2.61 Å"}, {"atom": "O40", "spin": 0.33, "from_the_added_atom_angstrom": 4.6, "bonds": "Hf at 2.11, Hf at 2.13, Hf at 2.13 Å"}, {"atom": "O55", "spin": 0.11, "from_the_added_atom_angstrom": 2.0, "bonds": "Cu at 1.97, Hf at 2.17, Hf at 2.20, Hf at 2.40 Å"}], "other_minima": [{"uncorrected_energy_over_this_in_hse06_ev": 0.9, "unpaired_electrons": 0, "carriers": "on or beside the defect"}], "unpaired_electrons_tried_in_either_method": [0, 2], "starts": {"HSE06": 2, "r²SCAN": 20}, "largest_force_ev_per_angstrom": 0.033, "relaxed_positions_of_atoms_that_moved_over_0.15_angstrom": {"Hf25": [4.37, 10.21, 10.0], "Hf31": [3.22, 10.58, 6.91], "Hf32": [6.6, 10.2, 3.45], "O40": [5.97, 8.84, 10.35], "O42": [3.02, 8.68, 6.33], "O55": [0.7, 7.4, 6.93], "O59": [5.48, 10.25, 1.09], "O61": [5.22, 0.95, 7.15], "O82": [9.41, 8.11, 8.0], "O94": [2.37, 11.28, 0.88], "O95": [5.23, 0.51, 3.22], "O97": [2.94, 5.98, 8.83], "O105": [4.81, 9.79, 8.08], "Cu109": [2.56, 7.37, 7.56]}}, {"charge": "+2", "unpaired_electrons": 1, "carriers": "on or beside the defect", "lowest_of_the_charges_tried_at_fermi_levels": "above 0.64 eV and below 1.77 eV", "formation_energy_in_r2scan_ev": -2.79, "correction_included_in_hse06_ev": 0.72, "bonds_of_the_added_Cu": "O at 1.84, O at 1.91, O at 1.97 Å", "atoms_with_most_spin": [{"atom": "Cu109", "spin": 0.74}, {"atom": "O55", "spin": 0.11, "from_the_added_atom_angstrom": 2.0, "bonds": "Cu at 1.97, Hf at 2.17, Hf at 2.20, Hf at 2.41 Å"}], "unpaired_electrons_tried_in_either_method": [1], "starts": {"HSE06": 1, "r²SCAN": 14}, "largest_force_ev_per_angstrom": 0.039, "relaxed_positions_of_atoms_that_moved_over_0.15_angstrom": {"Hf17": [10.14, 6.19, 8.37], "Hf31": [3.22, 10.57, 6.91], "O42": [2.99, 8.67, 6.32], "O55": [0.7, 7.4, 6.92], "O82": [9.42, 8.09, 7.98], "O97": [2.94, 6.0, 8.82], "Cu109": [2.56, 7.37, 7.55]}}, {"charge": "+1", "unpaired_electrons": 0, "carriers": "on or beside the defect", "lowest_of_the_charges_tried_at_fermi_levels": "above 1.77 eV and below 4.48 eV", "formation_energy_in_r2scan_ev": -1.79, "correction_included_in_hse06_ev": 0.27, "bonds_of_the_added_Cu": "O at 1.88, O at 1.89, Hf at 3.22 Å", "unpaired_electrons_tried_in_either_method": [0, 2], "starts": {"HSE06": 1, "r²SCAN": 14}, "largest_force_ev_per_angstrom": 0.033, "relaxed_positions_of_atoms_that_moved_over_0.15_angstrom": {"O42": [2.89, 8.61, 6.26], "O97": [3.03, 5.91, 8.88], "Cu109": [2.93, 7.33, 7.63]}}, {"charge": "0", "unpaired_electrons": 1, "carriers": "on or beside the defect", "formation_energy_in_r2scan_ev": 2.43, "bonds_of_the_added_Cu": "O at 2.08, O at 2.22, Hf at 2.87, Hf at 3.14 Å", "atoms_with_most_spin": [{"atom": "Cu109", "spin": 0.4}, {"atom": "Hf3", "spin": 0.18, "from_the_added_atom_angstrom": 2.9, "bonds": "O at 2.05, O at 2.07, O at 2.08, O at 2.10, O at 2.15, O at 2.44, Cu at 2.87 Å"}], "unpaired_electrons_tried_in_either_method": [1], "starts": {"HSE06": 1, "r²SCAN": 13}, "largest_force_ev_per_angstrom": 0.033, "relaxed_positions_of_atoms_that_moved_over_0.15_angstrom": {"O39": [2.78, 10.95, 8.91], "O55": [0.04, 7.24, 6.55], "Cu109": [1.57, 8.35, 8.74]}}, {"charge": "−1", "unpaired_electrons": 0, "carriers": "on or beside the defect", "lowest_of_the_charges_tried_at_fermi_levels": "above 4.48 eV", "formation_energy_in_r2scan_ev": 5.5, "correction_included_in_hse06_ev": -0.11, "bonds_of_the_added_Cu": "O at 2.13, O at 2.29, Hf at 2.70, Hf at 2.77 Å", "unpaired_electrons_tried_in_either_method": [0], "starts": {"HSE06": 1, "r²SCAN": 13}, "largest_force_ev_per_angstrom": 0.024, "relaxed_positions_of_atoms_that_moved_over_0.15_angstrom": {"Hf31": [2.87, 10.26, 7.07], "O39": [2.87, 11.11, 9.04], "O55": [-0.04, 7.22, 6.5], "O61": [5.55, 0.95, 7.16], "O69": [5.03, 10.01, 5.05], "O93": [3.1, 0.79, 5.85], "O98": [1.02, 10.8, 6.36], "Cu109": [1.49, 8.48, 8.67]}}]}